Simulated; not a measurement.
{"formula": "SrCeCuTe3", "space_group": "Cmcm", "property": "Bader charges", "method": {"name": "r²SCAN+rVV10, with Bader's analysis of the density", "program": "our DFT code", "known_error": "In our tests on over 100 crystals, our DFT code's and VASP's mean charges of an element differed by 0.01 e in the median, and by about 0.3 e at most, in perchlorates, where our DFT code's match a calculation with all the electrons."}, "notes": ["A Bader charge is not an oxidation state: in a salt it's usually smaller, and in an alloy it also counts how the atoms share the space.", "Our own script averages the atoms' charges, and gives any maximum of the density on a bond between two like atoms of a non-metal or metalloid to those atoms.", "The values leave out spin–orbit coupling.", "The remaining notes are on the crystal's structure and ground state.", "r²SCAN leaves the 4f electron of trivalent Ce at the Fermi level, which can make an insulator a metal. A partly filled 4f shell has several states in r²SCAN, and a calculation can end in one that is up to 0.1 eV per atom above the lowest.", "Beside the open 4f shell of trivalent Ce, Eu or Yb, the gap in r²SCAN+rVV10 usually opens at the 4f levels, and was 4 to 8 times too narrow in our tests on five oxides.", "r²SCAN+rVV10 can choose the wrong magnetic order, or give one to a crystal that really has none."], "caution": "The crystal's structure or ground state is in some doubt; see the notes after the results.", "structure": {"cell": {"a": 4.41, "b": 14.416, "c": 11.742}, "sites": [["Sr", "4c", 0, 0.248, 0.25], ["Ce", "4a", 0, 0, 0], ["Cu", "4c", 0, 0.5302, 0.25], ["Te", "4c", 0, 0.9224, 0.25], ["Te", "8f", 0, 0.3553, 0.5751]], "relaxed_in": "r²SCAN+rVV10", "starting_structure": "a calculated one from the Open Quantum Materials Database"}, "values": {"mean_charges_e": {"Sr": 1.5, "Ce": 1.67, "Cu": 0.14, "Te": -1.1}, "mean_basin_volumes_Å3": {"Sr": 20.8, "Ce": 21.9, "Cu": 16.8, "Te": 42.4}}, "ground_state": {"method": "r²SCAN+rVV10", "program": "our DFT code", "energy_above_hull_meV_per_atom": 22, "magnetic_order": "antiferromagnetic", "kind_of_order_is_decided_in_this_method": false}, "notes_on_the_results": {"notes": ["The remaining notes are on the crystal's structure and ground state.", "The magnetic order is undecided, since the states that were compared may fill their orbitals differently."]}, "run_times": {"this_property": ["Our DFT code, r²SCAN+rVV10 single point with Bader charges (24 atoms, 60 k-points, spin-polarised): 4.1 min on 16 vCPUs (Intel Xeon)."]}}